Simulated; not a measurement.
{"formula": "K2CeCdO4", "space_group": "P2/m", "property": "orbital make-up of the electronic states", "method": {"name": "r²SCAN, with Löwdin's projections of the states", "program": "our DFT code", "known_error": "In our tests on 61 crystals, our DFT code and VASP agreed within 0.05 eV on a centre and 1 point on a share nine times in ten, but another choice of orbitals often changes a share by 10 to 60% of itself, and typically moves a centre by 0.1 eV, or by 0.3 for an early metal's d and 0.7 for a metal's p."}, "notes": ["Our DFT code projects the states on free atoms' orbitals, made orthogonal by Löwdin's method, and our own script averages over energy, so counts and shares are approximate.", "A shell's centre is the mean energy of the middle 80% of its filled states, over all its element's atoms, and its marks are the means around their 10% and 90% points. Its count includes its share of the bonds, so a formally empty shell has one too.", "What a shell has below the lowest energy that is counted, as in the 2s bands of N, O and F, is left out, so its count can be short.", "In our tests against measurement (in arXiv:1505.05245 and arXiv:2007.11150), r²SCAN put the d states of Zn and Cd 1.6 to 3.2 eV too high.", "Energies are from the valence-band top, and states are counted down to −12 eV, or −17 for K 3p and Cd 4d. A shell may have gaps between its marks, so its centre is a mean and needn't be a level. Weight in a distant band can pull a mark far out, and the centre too.", "The shares of the highest filled and the lowest empty state are means over any states that are degenerate with them. Those within 0.3 eV can differ, since a flatter band nearby can outweigh that state.", "The rest of the states lies in shells that aren't named, such as most elements' outer s, or in no orbital, as between the atoms. Most metals' empty p shells aren't projected on, so their neighbours' counts and shares take in part of that weight.", "The d shell of Ce is wide enough to take in part of the neighbours' states, so its weight in the filled states can be too high.", "These states are calculated without spin–orbit coupling, which would split Ce 4f.", "The remaining notes are on the crystal's structure and ground state.", "The gap of an oxide of Zn, Cd, In or tetravalent Sn in r²SCAN is often half the real one."], "values": {"filled_shells": {"K 3p": {"electrons_per_atom": 6.0, "centre_eV": -12.41, "lower_mark_eV": -12.8, "upper_mark_eV": -12.1}, "Ce 5d": {"electrons_per_atom": 1.5, "centre_eV": -2.32, "lower_mark_eV": -3.5, "upper_mark_eV": -1.1}, "Ce 4f": {"electrons_per_atom": 0.9, "centre_eV": -0.92, "lower_mark_eV": -2.0, "upper_mark_eV": -0.3}, "Cd 4d": {"electrons_per_atom": 10.0, "centre_eV": -6.41, "lower_mark_eV": -6.6, "upper_mark_eV": -5.7}, "O 2p": {"electrons_per_atom": 5.0, "centre_eV": -1.39, "lower_mark_eV": -2.9, "upper_mark_eV": -0.3}}, "shares_within_0.3_eV_of_the_valence_band_top_percent": {"O 2p": 85, "Cd 4d": 5, "Ce 4f": 4, "Ce 5d": 1, "the rest": 4}, "shares_within_0.3_eV_of_the_conduction_band_bottom_percent": {"Ce 4f": 98, "O 2p": 1}, "shares_of_the_highest_filled_state_percent": {"O 2p": 85, "Cd 4d": 7, "Ce 4f": 5, "the rest": 2}, "shares_of_the_lowest_empty_state_percent": {"Ce 4f": 99, "the rest": 1}}, "structure": {"cell": {"a": 5.881, "b": 3.546, "c": 6.525, "beta": 108.47}, "sites": [["K", "1a", 0, 0, 0], ["K", "1e", 0.5, 0.5, 0], ["Ce", "1f", 0, 0.5, 0.5], ["Cd", "1g", 0.5, 0, 0.5], ["O", "2m", 0.214, 0, 0.6962], ["O", "2n", 0.2534, 0.5, 0.3094]], "relaxed_in": "r²SCAN", "starting_structure": "a calculated one from the Alexandria database"}, "ground_state": {"method": "r²SCAN", "program": "our DFT code", "energy_above_hull_meV_per_atom": 23, "magnetic_order": "none"}, "notes_on_the_results": {"notes": ["The highest energy at which K 3p holds most of the states is −12.00 eV, and the next band begins 5.35 eV above that."]}, "run_times": {"this_property": ["Our DFT code, r²SCAN single point with density of states (8 atoms, 140 k-points, 1,440-point k-mesh for the density of states): 27 s on 16 vCPUs (Intel Xeon)."]}}